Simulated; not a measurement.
{"formula": "GdAlO3", "space_group": "R-3c", "property": "magnetocrystalline anisotropy and orbital moments", "method": {"name": "r²SCAN with spin–orbit coupling, in the projected form, by second variation, and then self-consistently", "program": "dft", "known_error": "On insulators of Gd and Eu in our tests, the results that passed our checks missed the measured anisotropy by up to 0.4 meV for each such atom. r²SCAN has no unique form for spins that can tilt. On 60 random magnets with small cells, in the DFT code but with older PAW data and coarser k-meshes, the spin–orbit part in its multicollinear form, which we trust less, differed from the projected form's by a median of 21%, and had the other sign for 6."}, "notes": ["In the calculated order, spins are opposed in all of the Gd–Gd pairs at 3.72 Å and in none at 5.23 Å. The real crystal's pattern can be another.", "A half-filled f shell has next to no orbital moment, so its own anisotropy is small. In our tests on gadolinium and on compounds of it and of europium, the results that passed our checks missed the measured anisotropy by up to 0.4 meV for each such atom in insulators, in r²SCAN, and by up to 1.8 in metals, in PBEsol.", "The anisotropy is for 0 K, and includes the dipolar energy. We haven't tested the orbital moments against measurements.", "The remaining notes are on the crystal's structure and ground state.", "The gap in r²SCAN is typically 20 to 30% too narrow, by our tests.", "r²SCAN can choose the wrong magnetic order, or give one to a crystal that really has none."], "caution": "Some of these results are doubtful; see the notes after them.", "structure": {"cell": {"a": 5.29, "c": 12.74}, "sites": [["Gd", "6a", 0, 0, 0.25], ["Al", "6b", 0, 0, 0], ["O", "18e", 0.4347, 0, 0.25]], "relaxed_in": "r²SCAN", "starting_structure": "a calculated one from the Open Quantum Materials Database"}, "values": {"anisotropy_constant_MJ_per_m3": 0.11, "anisotropy_energy_meV_per_magnetic_atom": 0.034, "easy_axis": "c", "direction_is_clear_of_the_known_error": false, "orbital_moments_μB": {"spins along c": {"Gd": 0.014}, "spins along a": {"Gd": 0.015}}}, "ground_state": {"method": "r²SCAN", "program": "dft", "energy_above_hull_meV_per_atom": 10, "magnetic_order": "antiferromagnetic"}, "notes_on_the_results": {"notes": ["Spin–orbit coupling is added to the collinear state by second variation, and then self-consistently. In r²SCAN the spin moments within atomic spheres are Gd ±6.86 μB. Without spin–orbit coupling, and on a rough k-mesh, the gap is about 4.5 eV. With the coupling, the narrowest in the self-consistent runs is 4.30 eV.", "The easy axis comes out as c. Spins at right angles to it, along a, cost 0.0339 meV per magnetic atom more, so K = 0.106 MJ/m³, to within about 0.002 from the k-points and their smearing. K is less than semilocal functionals can miss by for half-filled f shells, so which direction is easier isn't settled.", "In meV per magnetic atom, the energy along a less that along c is made of +0.0353 from spin–orbit coupling in second variation, −0.0034 from making it self-consistent and +0.0021 from the dipolar fields between the atoms (without a sample's shape). Half the change in each element's spin–orbit energy is Gd +0.0162, Al +0.0000, O +0.0015. That splits what two elements cause together equally between them, and would add up to the first part if second order were exact. Here the shares add up to +0.0177, which is far from it, so they are at best a rough guide to which element causes the anisotropy.", "Orbital moments are means over a site's atoms, projected on orthogonalised (Löwdin) atomic orbitals, in second variation, and positive where parallel to the atom's spin.", "The dipolar part is summed over the spin density of the run without spin–orbit coupling. It leaves out each atom's field on itself, taking an atom to be all the points that lie nearest to it. With touching spheres as the atoms, it would be +0.0043 meV per magnetic atom, in place of +0.0021.", "In its projected form, r²SCAN sees the spin density only along the direction that is being tested, so a tilt of the spins away from that direction has no exchange field.", "The finest k-mesh has 864 points, with a smearing of 0.05 eV. The directions are compared by their free energies at that smearing. The PAW data and the cutoff, of 594 eV, are the defaults of the DFT code.", "The remaining notes are on the crystal's structure and ground state.", "The crystal lies 10 meV per atom above another structure of this formula, a measured one (COD 2014561) in space group Pnma."]}, "run_times": {"this_property": ["r²SCAN single point (10 atoms, 108 k-points, spin-polarised): 7 s on 8 vCPUs (Intel Xeon).", "NumPy and SciPy, dipolar sum over the spin density: 3 s on 8 vCPUs (Intel Xeon).", "r²SCAN single point with force-theorem magnetic anisotropy, continued from the converged state (10 atoms, 108 k-points, 864-point k-mesh for the non-self-consistent bands, spin-polarised): 45 s on 8 vCPUs (Intel Xeon).", "r²SCAN+SOC single point, 2 runs (10 atoms, 864 k-points, non-collinear): 86 s to 3.6 min each on 8 vCPUs (Intel Xeon).", "Together these used 48 vCPU-minutes."]}}